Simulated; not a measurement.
{"formula": "ZnGeP2", "space_group": "I-42d", "property": "point defect", "of": {"defect": "C on P's site"}, "method": {"name": "HSE06 supercell at one k-point, with the atoms held where r²SCAN left them after a search in PBEsol, and corrected for its size", "program": "VASP 6.6.1, with our DFT code for the band gap and the permittivities, and pydefect 0.10.1 for the correction", "known_error": "Only two deep acceptors' levels were checked, which were 0.06 and 0.13 eV deeper than measured."}, "notes": ["Charges from +1 to −1 were calculated, in a supercell of 48 atoms whose images lie 10.1 Å apart. There, at one mean-value k-point, away from Γ, VASP relaxed eight defect structures with PBEsol, and then, with r²SCAN, the best at each charge that the defect held. A relaxation stops, often at its first step in the second functional, once it is predicted to gain under 4 meV more in the first or 8 meV in the second, and that gain is counted. One that runs out of steps may have up to 50 meV left. The size correction (after Kumagai and Oba) uses a static permittivity of 12.1 to 12.4 by axis.", "Only the nearest neighbours are listed, so longer bonds may be left out.", "A shallow level's depth isn't the hybrid's own, since the model takes its mass and permittivity from the study in r²SCAN.", "The remaining notes are on the crystal's structure and ground state.", "The gap in r²SCAN is typically 20 to 30% too narrow, by our tests."], "caution": "Some of these results are doubtful; see the notes after them.", "values": {"host_band_gap_eV": 1.89, "stable_charges": [0, -1], "transition_levels": [{"charges": "0/-1", "above_valence_band_eV": 0.03, "below_conduction_band_eV": 1.86, "kind": "shallow acceptor"}]}, "structure": {"cell": {"a": 5.447, "c": 10.73}, "sites": [["Zn", "4a", 0, 0, 0], ["Ge", "4b", 0, 0, 0.5], ["P", "8d", 0.2542, 0.25, 0.125]], "relaxed_in": "r²SCAN", "starting_structure": "a measured one from the Crystallography Open Database"}, "ground_state": {"method": "r²SCAN", "program": "our DFT code", "energy_above_hull_meV_per_atom": 0, "magnetic_order": "none"}, "notes_on_the_results": {"notes": ["VASP then ran HSE06 on two of the defect's structures and on the perfect cell, with the atoms held. Those are the states that were stable in r²SCAN or might become so, and the hybrid hasn't tested any other charge. The valence-band top is the perfect cell's highest level, moved by r²SCAN's step from its k-point to the true top, and the gap of 1.9 eV is HSE06's by our DFT code.", "As the Fermi level rises through the gap, the defect's charge goes from 0 to −1. (0/−1) is shallow: no deeper state of its hole was found, and a hydrogen-like model with a calculated band mass of 0.31 free-electron masses binds it by roughly 0.029 eV. No positive state was found to be stable in the gap.", "Counting from the valence-band top, the study from r²SCAN's energies, in the same gap, has (0/−1) shallow, about 0.029 eV from the valence-band top by a hydrogen-like model.", "At a charge of −1, it has 2 Ge at 1.98 Å and 2 Zn at 2.06 Å, where P had 2 Ge at 2.33 Å and 2 Zn at 2.36 Å.", "In HSE06 some of the charge is in a band at a charge of 0, so that state is left out.", "These further numbers aren't settled. A state at a charge of 0 isn't counted, since some of the charge is in a band. If it is counted, then by HSE06's own states, at 0 and −1, (0/−1) lies 0.09 eV above the valence-band top. The energy of so spread a hole depends on the cell. At its one k-point, the perfect crystal's highest filled level lies 0.25 eV below the valence-band top, and the hole gains up to 0.14 eV by exchange with itself.", "The remaining notes are on the crystal's structure and ground state.", "Learned potentials relaxed some other structures of this formula and put them higher, and DFT didn't calculate them, so one may still be lower."]}, "run_times": {"this_property": ["Our DFT code, r²SCAN single point (8 atoms, 75 k-points): 3 s on 4 vCPUs (AMD EPYC).", "Our DFT code, HSE06 single point with band energies (8 atoms, 5×5×5 k-mesh, bands at 3 k-points): 34 s on 16 vCPUs (AMD EPYC).", "Our DFT code, r²SCAN single point with band energies (8 atoms, 147 k-points, bands at 4 k-points): 4 s on 4 vCPUs (AMD EPYC).", "Our DFT code, r²SCAN DFPT Γ-point phonons, permittivity and Born charges with their ground state (8 atoms, 5×5×5 k-mesh, 6×6×6 k-mesh for the field's response in a reduced basis): 2.2 min on 16 vCPUs (Intel Xeon).", "pydefect, finite-size charge corrections, 8 runs: 2 s each on 4 vCPUs (Intel Xeon), summing to 16 s.", "Its runs, timed or not, include those on the perfect crystal, and the semilocal search for the defect's structures."]}}